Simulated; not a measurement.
{"formula": "Co14NiPd", "space_group": "Amm2", "property": "Bader charges", "method": {"name": "r²SCAN, with Bader's analysis of the density", "program": "our DFT code", "known_error": "In our tests on over 100 crystals, our DFT code's and VASP's mean charges of an element differed by 0.01 e in the median, and by about 0.3 e at most, in perchlorates, where our DFT code's match a calculation with all the electrons."}, "notes": ["Sites are numbered by element in the order of the structure's list, and are given only where an element's atoms differ by 0.05 e or more.", "A Bader charge is not an oxidation state: in a salt it's usually smaller, and in an alloy it also counts how the atoms share the space.", "Our own script averages the atoms' charges, and gives any maximum of the density on a bond between two like atoms of a non-metal or metalloid to those atoms.", "Electrons between the atoms, as in an electride, count as an atom's unless the density has a maximum there.", "The remaining notes are on the crystal's structure and ground state.", "r²SCAN puts the magnetic metals Cr, Fe and Co too low in energy beside many of their compounds, so one that has been made can seem unstable, most of all where that element is among its competing phases.", "r²SCAN can give a metal moments that are too large, or that the real one lacks, and can choose the wrong order."], "values": {"mean_charges_e": {"Co": 0.05, "Ni": -0.11, "Pd": -0.55}, "charges_of_unlike_sites_e": {"Co1": 0.01, "Co2": 0.0, "Co3": 0.05, "Co4": 0.02, "Co5": 0.0, "Co6": 0.12, "Co7": 0.07}, "mean_basin_volumes_Å3": {"Co": 10.7, "Ni": 10.8, "Pd": 14.3}}, "structure": {"cell": {"a": 8.1, "b": 4.97, "c": 8.706}, "sites": [["Co", "2a", 0, 0, 0.002], ["Co", "2a", 0, 0, 0.5], ["Co", "4c", 0.243, 0, 0.6668], ["Co", "4c", 0.2506, 0, 0.1653], ["Co", "4d", 0, 0.2479, 0.2493], ["Co", "4e", 0.5, 0.2483, 0.7515], ["Co", "8f", 0.2446, 0.246, 0.9135], ["Ni", "2b", 0.5, 0, 0.9991], ["Pd", "2b", 0.5, 0, 0.5005]], "relaxed_in": "r²SCAN", "starting_structure": "a calculated one from the Alexandria database"}, "ground_state": {"method": "r²SCAN", "program": "our DFT code", "energy_above_hull_meV_per_atom": 47, "magnetic_order": "ferromagnetic"}, "run_times": {"this_property": ["Our DFT code, r²SCAN single point with Bader charges (16 atoms, 1,296 k-points, spin-polarised): 4.1 min on 16 vCPUs (AMD EPYC)."]}}